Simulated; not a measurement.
{"formula": "ScAgZnIn", "space_group": "F-43m", "property": "optical response and colour of a metal", "method": {"name": "r²SCAN", "program": "dft", "known_error": "In our tests on 21 metals, its reflectance near 633 nm missed the measured one by 4 percentage points in the median, but by 19 to 28 in copper, TiN and AuAl₂, and in an earlier test by 38 in VN."}, "notes": ["The spectrum is that of independent particles, without local fields or spin–orbit coupling. The free electrons' damping isn't calculated, but taken as 0.1 eV. The transitions between bands are smeared by 0.1 eV, and their lifetimes, which would smooth peaks and dips, are left out.", "A reflectance is a flat surface's at normal incidence, and the colour is that of its mirror reflection in daylight. They and ε are means over polarisations. The film is free-standing and has that mean ε, and the sunlight is AM1.5G. The sphere is far smaller than the wavelength, and a value for a range is a mean over photon energy. The dip is the lowest clear local minimum from 390 to 750 nm, and its place is only rough.", "r²SCAN puts the filled d bands of Ag too high, so any transitions from them begin too low, in a true metal by some tenths of an eV.", "The lowest plasmon is taken as the first energy at which ε₁ rises through zero with an ε₂ under 2, or under 5 if that zero is sharp. The strongest peak of energy loss can lie far higher. Over 8 eV ε₁ often grazes zero, so the plasmon can be many eV wide, and another zero could have counted. Its energy hasn't been tested against measurement."], "values": {"unscreened_plasma_energy_of_free_electrons_eV": 5.37, "lowest_plasmon_eV": 12.18, "interband_onset_eV": null, "reflectance_percent": {"450 nm": 52, "550 nm": 55, "633 nm": 64, "650 nm": 66}, "permittivity_at_633_nm": {"ε1": -9.1, "ε2": 24}, "dip_in_reflectance": {"wavelength_nm": 490, "reflectance_percent": 48}, "interband_ε2": {"0.5 eV": 6.8, "0.75 eV": 8.3, "1 eV": 11, "1.25 eV": 13, "1.5 eV": 27, "2 eV": 22, "3 eV": 14, "5 eV": 8.4}, "plasmonic_quality_−ε1/ε2_at_633_nm": 0.38, "colour_CIELAB": {"L*": 80, "a*": 6, "b*": 5, "C*": 8}, "sunlight_absorbed_by_an_opaque_piece_percent": 43, "daylight_through_a_10_nm_film_percent": 24, "absorption_of_a_small_sphere_in_water_um2_per_um3": {"400 to 700 nm": 15, "700 to 1350 nm": 4.6}, "mean_interband_ε2_from_800_to_2500_nm": 13}, "structure": {"cell": {"a": 6.668}, "sites": [["Sc", "4a", 0, 0, 0], ["Ag", "4c", 0.25, 0.25, 0.25], ["Zn", "4d", 0.75, 0.75, 0.75], ["In", "4b", 0.5, 0.5, 0.5]], "relaxed_in": "r²SCAN", "starting_structure": "a calculated one from the Alexandria database"}, "ground_state": {"method": "r²SCAN", "program": "dft", "energy_above_hull_meV_per_atom": 53, "magnetic_order": "none"}, "notes_on_the_results": {"notes": ["The mean ε₁ first rises through zero at 1.01 eV, but with an ε₂ of 14 that is too damped to count as a plasmon. The lowest zero that is sharp, or has little loss, is the plasmon at 12.18 eV.", "Up to 8 eV, the mean ε₂ of the transitions between bands has local peaks of 44 at 1.7 eV and 19 at 3.7 eV. It is already over 1 at 0.3 eV, the lowest energy that is looked at, so no onset is given. A clear window, in which it stays under 1 just above the plasmon, is looked for only where the plasmon lies under 5 eV.", "Between 0.5 and 5 eV, a small sphere of it in water absorbs with its most prominent peak at 3.36 eV, where its cross-section for each volume is 25 μm² per μm³ and ε is 0.06 + 13i. By 5 eV that cross-section has risen further, to 62. The sphere's plasmon needs ε₁ near −3.5 and a small ε₂."]}, "run_times": {"this_property": ["r²SCAN single point with independent-particle optics (4 atoms, 9×9×9 k-mesh, 56 bands, k·p interpolation between the k-points): 23 s on 4 vCPUs (AMD EPYC)."]}}